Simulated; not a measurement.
{"formula": "LiCl", "space_group": "Fm-3m", "property": "sound speeds, the Debye temperature, and rough estimates of the thermal conductivity", "method": {"name": "Christoffel's equation for sound, starting from the crystal as relaxed in r²SCAN", "program": "dft", "run_in": "r²SCAN", "by_quantity": ["Debye temperature, longitudinal speed of sound, transverse speed of sound: r²SCAN, from the elastic constants"], "in_general": "The elastic constants, from strained cells in the ground state's own method, give the speeds and the Debye temperature. Cahill's model gives the conductivity of a glass, and Slack's formula a rough one for the crystal, with no scattering calculated and the anharmonicity guessed from Poisson's ratio. In our test on 51 measured crystals, with r²SCAN's elastic constants, Slack's was typically off by a factor of 2.6, either way. The ground state's own program gives the stresses. Our own scripts fit the elastic constants to them, and apply the published formulas."}, "values": {"longitudinal_sound_speed_of_a_polycrystal_in_km/s": 5.63, "shear_sound_speed_of_a_polycrystal_in_km/s": 3.37, "Debye_mean_of_the_sound_speeds_in_km/s": 3.72, "highest_sound_speed_in_any_direction_in_km/s": 5.82, "lowest_sound_speed_in_any_direction_in_km/s": 3.04, "acoustic_impedance_of_a_polycrystal_in_MRayl": 11.9, "Debye_temperature_from_the_elastic_constants_in_K": 433, "least_lattice_thermal_conductivity_at_300_K_by_Cahill's_model_in_W/(m_K)": 0.93, "lattice_thermal_conductivity_at_300_K_by_Slack's_formula_in_W/(m_K)": 16.0}, "structure": {"cell": {"a": 5.113}, "sites": [["Li", "4a", 0, 0, 0], ["Cl", "4b", 0.5, 0.5, 0.5]], "relaxed_in": "r²SCAN", "starting_structure": "a measured one from the Crystallography Open Database"}, "notes_on_the_results": {"notes": ["Sound, from the elastic constants by the DFT code's r²SCAN: in a polycrystal 5.63 km/s lengthwise and 3.37 in shear, from a bulk modulus of 34.8 GPa, a shear modulus of 23.9 GPa and a density of 2.11 g/cm³. Its acoustic impedance is 11.9 MRayl.", "The three waves' speeds in km/s are 5.37, 3.61 and 3.61 along a. Over all directions they range from 3.04 to 5.82.", "Debye temperature: 433 K, from a mean speed of 3.72 km/s, which is over the single crystal's directions and weights the slowest waves most.", "Cahill's model gives 0.93 W/(m K) at 300 K for the conductivity that its lattice would have as a glass, which is roughly the least that it could have.", "Slack's formula gives 16 W/(m K) at 300 K, for 2 atoms in the primitive cell and a Grüneisen parameter of 1.37, which is only guessed from Poisson's ratio, 0.22. No scattering of phonons was calculated."]}, "run_times": {"this_calculation": ["r²SCAN relaxation in a fixed cell for the elastic constants, 2 runs (2 atoms, 8×8×8 k-mesh, 1 step): 2 to 5 s each on 4 vCPUs (Intel Xeon)."]}}